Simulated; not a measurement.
{"formula": "NiSi64", "space_group": "R-3m", "property": "band gap under pressure", "method": {"name": "r²SCAN, from cells of slightly less and more volume with the shape and atoms relaxed, at 0 K", "program": "dft", "known_error": "In our tests of r²SCAN on nine mostly stiff crystals without moments, the gap's dE/d ln V was on average 1.0 eV from the measured one and its dE/dP 7 meV per GPa, though a soft crystal's error per GPa can be many times that."}, "notes": ["The remaining notes are on the crystal's structure and ground state.", "In an intermetallic compound, boride, carbide or silicide of a transition metal, the gap in r²SCAN can be too wide as well as too narrow."], "values": {"gap_slope_with_pressure_meV_per_GPa": -15.6, "gap_slope_with_log_volume_eV": 1.52, "least_direct_gap_slope_with_log_volume_eV": null, "hydrostatic_bulk_modulus_GPa": 97.6}, "structure": {"cell": {"a": 15.41, "c": 18.908}, "sites": [["Ni", "3a", 0, 0, 0], ["Si", "6c", 0, 0, 0.1865], ["Si", "6c", 0, 0, 0.3116], ["Si", "18h", 0.0832, 0.9168, 0.3539], ["Si", "18h", 0.0832, 0.9168, 0.4788], ["Si", "18h", 0.0839, 0.9161, 0.8535], ["Si", "18h", 0.0852, 0.9148, 0.978], ["Si", "18h", 0.1664, 0.8336, 0.6439], ["Si", "18h", 0.1665, 0.8335, 0.1473], ["Si", "36i", 0.0003, 0.2502, 0.687], ["Si", "36i", 0.0004, 0.2505, 0.8117]], "relaxed_in": "r²SCAN", "starting_structure": "a calculated one from the Open Quantum Materials Database"}, "ground_state": {"method": "r²SCAN", "program": "dft", "energy_above_hull_meV_per_atom": 28, "band_gap_eV": 0.53, "magnetic_order": "none"}, "notes_on_the_results": {"notes": ["With 2% less and more volume (steps of 0.02 in ln V), and the shape and atoms relaxed, the pressure changes by +2.03 and −1.87 GPa, which is a bulk modulus of 97.6 GPa. Each 1% of volume changes a by 0.33% and c by 0.34%.", "The r²SCAN gap changes by −31 meV when squeezed and by +30 meV when stretched, so dE/d ln V is 1.52 eV and dE/dP is −15.6 meV per GPa.", "The least direct gap is given no slope, since the cell folds the bands of a smaller one."]}, "run_times": {"this_property": ["r²SCAN relaxation in a fixed cell, 5 runs (65 atoms, 32 k-points): from 23 s (2 steps) to 52 s (4 steps) on 16 vCPUs, summing to 2.6 min.", "r²SCAN single point with band energies, 3 runs (65 atoms, 3×3×3 k-mesh, bands at 22 k-points): 21 to 40 s each on 16 vCPUs (Intel Xeon), summing to 1.7 min.", "Together these used 69 vCPU-minutes."]}}